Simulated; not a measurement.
{"formula": "Ca4In3Ge", "space_group": "P4/mmm", "property": "orbital make-up of the electronic states", "method": {"name": "r²SCAN, with Löwdin's projections of the states", "program": "our DFT code", "known_error": "In our tests on 61 crystals, our DFT code and VASP agreed within 0.05 eV on a centre and 1 point on a share nine times in ten, but another choice of orbitals often changes a share by 10 to 60% of itself, and typically moves a centre by 0.1 eV, or by 0.3 for an early metal's d and 0.7 for a metal's p."}, "notes": ["Our DFT code projects the states on free atoms' orbitals, made orthogonal by Löwdin's method, and our own script averages over energy, so counts and shares are approximate.", "A shell's centre is the mean energy of the middle 80% of its filled states, over all its element's atoms, and its marks are the means around their 10% and 90% points. Its count includes its share of the bonds, so a formally empty shell has one too.", "Energies are from the Fermi level, and states are counted down to −17 eV. A shell may have gaps between its marks, so its centre is a mean and needn't be a level. Weight in a distant band can pull a mark far out, and the centre too.", "Densities of states are of both spins, and are converged to about 5%, except beside narrow peaks and in dips. Those at the Fermi level are averaged over about 0.1 eV, so beside a steep edge they take in its tail.", "The rest of the states lies in shells that aren't named, such as most elements' outer s, or in no orbital, as between the atoms. Most metals' empty p shells aren't projected on, so their neighbours' counts and shares take in part of that weight.", "The empty d shell of Ca is projected on for the shares, and not for the counts.", "The d shell of Ca is wide enough to take in part of the neighbours' states, so its weight at the Fermi level can be too high.", "These states are calculated without spin–orbit coupling, which would split In 5p."], "structure": {"cell": {"a": 3.759, "c": 15.362}, "sites": [["Ca", "2g", 0, 0, 0.1277], ["Ca", "2g", 0, 0, 0.3884], ["In", "1c", 0.5, 0.5, 0], ["In", "2h", 0.5, 0.5, 0.2552], ["Ge", "1d", 0.5, 0.5, 0.5]], "relaxed_in": "r²SCAN", "starting_structure": "a calculated one from the Alexandria database"}, "values": {"filled_shells": {"In 5s": {"electrons_per_atom": 1.6, "centre_eV": -5.32, "lower_mark_eV": -6.7, "upper_mark_eV": -2.4}, "In 5p": {"electrons_per_atom": 2.7, "centre_eV": -1.64, "lower_mark_eV": -4.5, "upper_mark_eV": -0.4}, "Ge 4s": {"electrons_per_atom": 1.8, "centre_eV": -8.16, "lower_mark_eV": -9.0, "upper_mark_eV": -5.1}, "Ge 4p": {"electrons_per_atom": 3.6, "centre_eV": -1.9, "lower_mark_eV": -3.4, "upper_mark_eV": -0.5}}, "states_at_the_fermi_level_per_eV_per_atom": 0.43, "mean_states_per_eV_per_atom_in_ranges_from_the_fermi_level": {"−1.5 to 0 eV": 0.52, "−0.3 to 0 eV": 0.44, "0 to 0.3 eV": 0.43, "0 to 1.5 eV": 0.49}, "shares_at_the_fermi_level_percent": {"In 5p": 41, "Ca 3d": 33, "Ge 4p": 16, "In 5s": 4, "Ge 4s": 1, "the rest": 4}, "states_at_the_fermi_level_per_eV_per_atom_of_its_element": {"Ca 3d": 0.28, "In 5s": 0.05, "In 5p": 0.47, "Ge 4s": 0.04, "Ge 4p": 0.55}}, "ground_state": {"method": "r²SCAN", "program": "our DFT code", "energy_above_hull_meV_per_atom": 74, "magnetic_order": "none"}, "notes_on_the_results": {"notes": ["Within 1.5 eV of the Fermi level the density of states, per eV and atom and averaged over about 0.1 eV, is highest (0.73) at the lower end of that range. Within 1.5 eV of the Fermi level it is lowest (0.43) at +0.20 eV."]}, "run_times": {"this_property": ["Our DFT code, r²SCAN single point with density of states, 2 runs (8 atoms, 300 k-points, 1,620-point k-mesh for the density of states): 9 to 10 s each on 16 vCPUs (AMD EPYC).", "Of these, the runs added for the analysis of the shells (methods run: r²SCAN) used 2.7 vCPU-minutes.", "Of these, the runs added for the analysis of the Fermi level (methods run: r²SCAN) used 2.4 vCPU-minutes.", "A calculation may also rest on runs that weren't added for it."]}}